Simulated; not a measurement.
{"formula": "NaGaS3", "space_group": "P2_1", "property": "band gap", "method": {"name": "HSE06, without phonons or spin–orbit coupling, but for the values that name the coupling", "program": "dft", "known_error": "In our tests on 150 semiconductors to which it gave 1 to 4 eV, HSE06 missed the measured gap by 0.3 eV on average, and was up to about 1 eV too narrow in ionic ones."}, "notes": ["HSE06's band edges were sought on its k-mesh, at points where the ground state's bands lie at or near their edges, and where its own levels pointed to a narrower gap. So a place that symmetry doesn't fix is usually taken from those bands, and is only rough.", "Coordinates of k are in the reciprocal axes of the conventional cell."], "structure": {"cell": {"a": 4.927, "b": 6.56, "c": 7.477, "beta": 107.22}, "sites": [["Na", "2a", 0.2259, 0, 0.3028], ["Ga", "2a", 0.4294, 0.0501, 0.8533], ["S", "2a", 0.0166, 0.8876, 0.6784], ["S", "2a", 0.3219, 0.5856, 0.3641], ["S", "2a", 0.3319, 0.3877, 0.8825]], "relaxed_in": "r²SCAN", "starting_structure": "a calculated one from the Alexandria database"}, "values": {"band_gap_eV": 2.95, "gap_type": "indirect", "valence_top_at": "zone-boundary point k = (0.5, 0, 0)", "conduction_bottom_at": "near k = (0.31, 0, −0.16)", "least_direct_gap_eV": 3.28, "least_direct_gap_at": "near k = (0.39, 0, −0.2)", "band_gap_with_spin_orbit_eV": 2.94}, "ground_state": {"method": "r²SCAN", "program": "dft", "energy_above_hull_meV_per_atom": 68, "band_gap_eV": 2.26, "magnetic_order": "none"}, "notes_on_the_results": {"notes": ["The gap with spin–orbit coupling is HSE06's, less the 0.01 eV that the coupling takes from the gap in r²SCAN on this structure."]}, "run_times": {"this_property": ["HSE06 single point with band energies (10 atoms, 54 k-points, bands at 7 k-points): 28 s on 16 vCPUs (Intel Xeon).", "r²SCAN+SOC single point with band energies (10 atoms, 54 k-points, with a search for the band edges over many further k-points): 90 s on 16 vCPUs (Intel Xeon).", "Together these used 31 vCPU-minutes.", "Of these, the runs added for a study of the band edges with spin–orbit coupling (methods run: r²SCAN+SOC) used 24 vCPU-minutes.", "A calculation may also rest on runs that weren't added for it."]}}